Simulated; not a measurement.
{"material": "amorphous Si₂Ta₂O₉ on Si", "family": "amorphous insulators on silicon, germanium and other cubic channels", "design": {"channel": "Si", "host": "Ta", "guest": "Si", "share": 0.5, "nitrogen": 0}, "what": "one periodic stack of amorphous Si₂Ta₂O₉ and Si(001), with two interfaces", "formula": "Ta18O97Si106", "method": "A stack is periodic, with two abrupt interfaces on Si(001), and has no native oxide, interlayer, hydrogen or fixed charge. The insulator has just enough extra anions to take the electrons of the faces' cut bonds. The insulator was melted and quenched between the faces by the learned potential PET-MAD, with every mass set to 25 u, under restraints that keep the channel whole, its back bonds free of anions, the anions apart and the film unpolarised. Then r²SCAN relaxed it for up to about eight steps at one k-point, with the channel's inner planes held, and lined up the two sides by the potentials at their atoms. The insulator's edges are medians over 6 cells of the glass alone, which PET-MAD quenched and r²SCAN relaxed. They are from PBE0 with 1/ε∞ of exact exchange, in one snapshot of PET-MAD's zero-point and 300 K vibrations. The channel's edges are HSE06's at r²SCAN's lattice, with the valence edge raised as spin–orbit coupling raises r²SCAN's. The code is our DFT code, but for the channel's lattice and spin–orbit shift and the glass's ε∞, which are VASP's.", "check_against_measurements": {"summary": "This method failed its check, against internal photoemission from one group on 12 channels and photoemission from seven groups on silicon. Between channels, a change in the insulator's conduction edge over the channel's valence edge was 0.68 eV off (root mean square), where 0.5 was allowed and predicting no change gives 0.70. A change of insulator was 0.69 eV off for electrons, against 0.64, and 0.87 for holes, against 0.92. Without silica, both were about twice as far off as predicting no change. Against internal photoemission, the conduction edges of insulators other than silica lay 0.5 eV too low on silicon, on average, and 0.5 eV too high on germanium. Barriers for holes were 0.7 eV too high on average, and Al₂O₃'s and HfO₂'s on silicon 0.9 to 2.3 eV too high. Nine of the alloy channels weren't compared, SiGe among them. The channel's gap, which the barrier for electrons subtracts, is unchecked, as are the density, the permittivity and the bonds.", "properties": {}}, "caveats": ["The potential feels no long-range field, and it sets where the ions near the interface end up, and so the interface's dipole. Melting eight pairs again in r²SCAN moved their mean barriers by up to 0.7 eV, and the standard errors leave that out.", "A stack has a gap if r²SCAN gives it over 0.3 eV at its one k-point. The others are averaged in, and the mean is unsound if they are the majority.", "By our own rule, a cell is partly crystallised if its cations' strongest Bragg peak is over half a perfect crystal's. Glassy ones have 0.15 to 0.4 of it, and some lie between.", "The hybrid's gaps of these glasses can miss those of real films by about 2 eV either way. Silica's is 9.9 eV against a measured 8.9 (Afanas'ev and Stesmans, 2000)."], "against_photoemission": "This very pair wasn't compared. In the check's Si₀.₆Hf₀.₄O₂ on Si, the insulator's conduction edge over the channel's valence edge is 0.28 eV above one group's measured value, and the barrier for holes is 1.22 eV above one group's measured value. In the check's SiO₂ on Si, the insulator's conduction edge over the channel's valence edge is 0.11 eV below the median of 3 series of measurements (whose values span 0.2 eV), and the barrier for holes is 1.13 eV above the median of 5 series of measurements (whose values span 0.5 eV). In the check's Ta₂O₅ on Si, the barrier for holes is 0.53 eV above one group's measured value. This design may miss by another amount.", "this_stack": {"electron_barrier_ev": 0.912, "hole_barrier_ev": 4.728, "r2scan_gap_at_one_k_point_ev": 0.741}, "mean_of_all_stacks": {"electron_barrier_ev": 0.954, "hole_barrier_ev": 4.686, "percent_with_a_gap": 60.0}, "partly_crystallised": false, "strongest_bragg_peak_of_the_cations": 0.243, "mean_atom_of_the_channel_faces": {"bonds_to_insulator_anions": 2.062, "bonds_to_insulator_cations": 0.0, "bonds_along_the_face": 0.0, "share_with_under_four_bonds": 0.062}, "largest_force_left_ev_angstrom": 0.154, "quench_ps": 13.8, "structure_from_learned_potential": {"lattice_angstrom": [[10.88, 0.0, 0.0], [0.0, 10.88, 0.0], [0.0, 0.0, 32.725]], "sites_fractional": [["Si", 0.0419, 0.0515, 0.414], ["Si", 0.2524, 0.2509, 0.4027], ["Si", 0.0419, 0.5283, 0.4191], ["Si", 0.2451, 0.738, 0.409], ["Si", 0.5262, 0.0311, 0.4132], ["Si", 0.7483, 0.2203, 0.4179], ["Si", 0.4604, 0.4497, 0.4236], ["Si", 0.714, 0.7134, 0.4051], ["Si", 0.1232, 0.3856, 0.3704], ["Si", 0.3865, 0.1253, 0.3682], ["Si", 0.1299, 0.8864, 0.375], ["Si", 0.3846, 0.6109, 0.3763], ["Si", 0.6272, 0.3712, 0.3818], ["Si", 0.8838, 0.128, 0.3715], ["Si", 0.6256, 0.8809, 0.3732], ["Si", 0.8855, 0.6214, 0.3771], ["Si", 0.0004, 0.2563, 0.3307], ["Si", 0.2534, 0.0007, 0.3309], ["Si", 0.0014, 0.7557, 0.3342], ["Si", 0.2547, 0.5048, 0.331], ["Si", 0.5107, 0.2583, 0.3319], ["Si", 0.7554, 0.0009, 0.3319], ["Si", 0.4997, 0.7469, 0.3337], ["Si", 0.7491, 0.4973, 0.3362], ["Si", 0.125, 0.125, 0.2909], ["Si", 0.375, 0.375, 0.2909], ["Si", 0.125, 0.625, 0.2909], ["Si", 0.375, 0.875, 0.2909], ["Si", 0.625, 0.125, 0.2909], ["Si", 0.875, 0.375, 0.2909], ["Si", 0.625, 0.625, 0.2909], ["Si", 0.875, 0.875, 0.2909], ["Si", 0.0, 0.0, 0.2493], ["Si", 0.25, 0.25, 0.2493], ["Si", 0.0, 0.5, 0.2493], ["Si", 0.25, 0.75, 0.2493], ["Si", 0.5, 0.0, 0.2493], ["Si", 0.75, 0.25, 0.2493], ["Si", 0.5, 0.5, 0.2493], ["Si", 0.75, 0.75, 0.2493], ["Si", 0.125, 0.375, 0.2078], ["Si", 0.375, 0.125, 0.2078], ["Si", 0.125, 0.875, 0.2078], ["Si", 0.375, 0.625, 0.2078], ["Si", 0.625, 0.375, 0.2078], ["Si", 0.875, 0.125, 0.2078], ["Si", 0.625, 0.875, 0.2078], ["Si", 0.875, 0.625, 0.2078], ["Si", 0.0, 0.25, 0.1662], ["Si", 0.25, 0.0, 0.1662], ["Si", 0.0, 0.75, 0.1662], ["Si", 0.25, 0.5, 0.1662], ["Si", 0.5, 0.25, 0.1662], ["Si", 0.75, 0.0, 0.1662], ["Si", 0.5, 0.75, 0.1662], ["Si", 0.75, 0.5, 0.1662], ["Si", 0.125, 0.125, 0.1247], ["Si", 0.375, 0.375, 0.1247], ["Si", 0.125, 0.625, 0.1247], ["Si", 0.375, 0.875, 0.1247], ["Si", 0.625, 0.125, 0.1247], ["Si", 0.875, 0.375, 0.1247], ["Si", 0.625, 0.625, 0.1247], ["Si", 0.875, 0.875, 0.1247], ["Si", 0.9926, 0.0014, 0.0827], ["Si", 0.2526, 0.247, 0.0813], ["Si", 0.9972, 0.4973, 0.082], ["Si", 0.2454, 0.7583, 0.0838], ["Si", 0.4949, 0.9999, 0.0823], ["Si", 0.7475, 0.2523, 0.0816], ["Si", 0.499, 0.4984, 0.0846], ["Si", 0.7535, 0.751, 0.0809], ["Si", 0.116, 0.3638, 0.041], ["Si", 0.3702, 0.1157, 0.0368], ["Si", 0.1093, 0.8701, 0.0408], ["Si", 0.3764, 0.6315, 0.0468], ["Si", 0.6081, 0.3684, 0.0406], ["Si", 0.8795, 0.1332, 0.0398], ["Si", 0.6205, 0.8768, 0.0407], ["Si", 0.8731, 0.6184, 0.0374], ["Si", 0.0197, 0.2384, 0.983], ["Si", 0.2067, 0.0139, 0.9993], ["Si", 0.0289, 0.7121, 0.9955], ["Si", 0.2382, 0.5149, 0.0099], ["Si", 0.5054, 0.2256, 0.9904], ["Si", 0.728, 0.0253, 0.0019], ["Si", 0.5184, 0.7234, 0.0013], ["Si", 0.7179, 0.5117, 0.9998], ["Ta", 0.7989, 0.2007, 0.5994], ["Si", 0.5315, 0.939, 0.8395], ["O", 0.1278, 0.7055, 0.6073], ["O", 0.4569, 0.0288, 0.6703], ["O", 0.9049, 0.8726, 0.8854], ["O", 0.5158, 0.6797, 0.702], ["O", 0.0155, 0.1861, 0.6132], ["O", 0.2054, 0.1329, 0.8825], ["O", 0.1366, 0.6429, 0.4219], ["O", 0.43, 0.2851, 0.881], ["O", 0.2959, 0.6638, 0.6614], ["O", 0.881, 0.6538, 0.8502], ["O", 0.045, 0.7626, 0.7227], ["O", 0.5289, 0.4451, 0.8297], ["O", 0.2566, 0.1298, 0.6535], ["O", 0.041, 0.0564, 0.5318], ["O", 0.3759, 0.2252, 0.9535], ["O", 0.4255, 0.8417, 0.5161], ["Ta", 0.0691, 0.1375, 0.7729], ["O", 0.4855, 0.4652, 0.4723], ["Ta", 0.1136, 0.4609, 0.5193], ["O", 0.2711, 0.8897, 0.6347], ["Si", 0.1667, 0.98, 0.5346], ["O", 0.0052, 0.1205, 0.8286], ["Si", 0.2638, 0.7473, 0.6231], ["O", 0.311, 0.7915, 0.4495], ["O", 0.8312, 0.244, 0.4588], ["O", 0.764, 0.4458, 0.815], ["O", 0.1416, 0.6126, 0.9886], ["O", 0.0471, 0.6121, 0.5371], ["Si", 0.3713, 0.6344, 0.702], ["O", 0.9291, 0.1998, 0.7451], ["Si", 0.3086, 0.7709, 0.847], ["O", 0.6739, 0.8485, 0.5331], ["O", 0.8363, 0.7464, 0.7781], ["Ta", 0.9478, 0.1683, 0.4986], ["Si", 0.0554, 0.7346, 0.5654], ["O", 0.1481, 0.7279, 0.8688], ["O", 0.7775, 0.0181, 0.5997], ["Ta", 0.8307, 0.102, 0.7074], ["O", 0.8883, 0.2265, 0.956], ["O", 0.2824, 0.4899, 0.5148], ["O", 0.9915, 0.7505, 0.949], ["Ta", 0.3723, 0.1339, 0.8982], ["O", 0.5638, 0.3262, 0.9506], ["O", 0.6134, 0.4591, 0.6968], ["O", 0.6164, 0.656, 0.8466], ["Si", 0.4926, 0.5697, 0.8544], ["O", 0.7003, 0.3435, 0.881], ["O", 0.6451, 0.2669, 0.5924], ["Ta", 0.7681, 0.9556, 0.9041], ["O", 0.0195, 0.5363, 0.9063], ["O", 0.3763, 0.4859, 0.7031], ["O", 0.9696, 0.0389, 0.4572], ["O", 0.4811, 0.4051, 0.6316], ["Ta", 0.76, 0.8557, 0.5802], ["O", 0.4462, 0.265, 0.6962], ["Si", 0.4376, 0.4862, 0.5184], ["O", 0.7575, 0.1222, 0.8995], ["O", 0.0631, 0.2924, 0.5043], ["Ta", 0.3714, 0.1111, 0.7099], ["O", 0.8765, 0.3637, 0.6037], ["Ta", 0.9995, 0.7058, 0.8915], ["O", 0.0805, 0.3563, 0.6566], ["Si", 0.6518, 0.3602, 0.8339], ["O", 0.786, 0.1838, 0.6611], ["O", 0.0694, 0.9716, 0.7633], ["O", 0.4511, 0.7763, 0.9602], ["Ta", 0.8734, 0.7724, 0.7247], ["O", 0.4878, 0.5345, 0.9028], ["O", 0.0524, 0.3206, 0.872], ["Ta", 0.751, 0.6184, 0.8133], ["O", 0.493, 0.9309, 0.5887], ["O", 0.0347, 0.4886, 0.4666], ["O", 0.8357, 0.1849, 0.542], ["O", 0.5068, 0.608, 0.5346], ["Si", 0.4807, 0.4012, 0.6816], ["O", 0.6206, 0.9905, 0.8033], ["Si", 0.6355, 0.5973, 0.7147], ["O", 0.6441, 0.1439, 0.9794], ["O", 0.6285, 0.8985, 0.8761], ["O", 0.1308, 0.8361, 0.5402], ["O", 0.3465, 0.3449, 0.4271], ["O", 0.1839, 0.183, 0.7251], ["O", 0.4489, 0.0059, 0.9316], ["O", 0.6365, 0.1222, 0.4283], ["O", 0.4258, 0.1873, 0.5986], ["Si", 0.1132, 0.2031, 0.8502], ["O", 0.4397, 0.8341, 0.8258], ["Si", 0.0215, 0.3394, 0.6104], ["O", 0.916, 0.7812, 0.5754], ["O", 0.3396, 0.4635, 0.9765], ["Si", 0.0963, 0.4105, 0.9091], ["O", 0.2431, 0.4336, 0.9023], ["O", 0.7672, 0.9414, 0.9609], ["O", 0.2929, 0.6968, 0.7385], ["Si", 0.3579, 0.9025, 0.478], ["O", 0.1093, 0.1153, 0.98], ["O", 0.9942, 0.061, 0.6836], ["Ta", 0.3733, 0.0239, 0.6134], ["O", 0.8125, 0.9234, 0.708], ["O", 0.1857, 0.2301, 0.8068], ["O", 0.6473, 0.7501, 0.6035], ["Si", 0.5979, 0.1197, 0.7794], ["Si", 0.5006, 0.3118, 0.5934], ["O", 0.7727, 0.4383, 0.9593], ["O", 0.4559, 0.9853, 0.4536], ["Ta", 0.5085, 0.7671, 0.5599], ["Ta", 0.1934, 0.8352, 0.7522], ["O", 0.6195, 0.6205, 0.9857], ["O", 0.2547, 0.0318, 0.5697], ["O", 0.6542, 0.6004, 0.7635], ["O", 0.4512, 0.058, 0.8537], ["O", 0.468, 0.3762, 0.55], ["O", 0.1515, 0.1547, 0.4238], ["O", 0.6302, 0.2352, 0.8089], ["O", 0.0855, 0.3404, 0.9522], ["O", 0.289, 0.9538, 0.7282], ["O", 0.1031, 0.4012, 0.5749], ["O", 0.2425, 0.9867, 0.4915], ["Ta", 0.1054, 0.1833, 0.6692], ["Ta", 0.7333, 0.2822, 0.934], ["O", 0.3316, 0.8337, 0.8922], ["O", 0.6258, 0.6273, 0.4287], ["O", 0.3669, 0.7163, 0.5887], ["O", 0.2498, 0.9234, 0.9614], ["O", 0.769, 0.6576, 0.6983], ["O", 0.2231, 0.8216, 0.8076], ["Ta", 0.3983, 0.404, 0.9261], ["Si", 0.3715, 0.8789, 0.9369], ["O", 0.4608, 0.1165, 0.76], ["O", 0.3613, 0.6285, 0.843], ["O", 0.6918, 0.1233, 0.7409]]}, "structure_after_r2scan": {"lattice_angstrom": [[10.88, 0.0, 0.0], [0.0, 10.88, 0.0], [0.0, 0.0, 32.725]], "sites_fractional": [["Si", 0.0441, 0.0509, 0.4135], ["Si", 0.2528, 0.2511, 0.403], ["Si", 0.0414, 0.5293, 0.4186], ["Si", 0.2451, 0.7355, 0.4099], ["Si", 0.5271, 0.0296, 0.4132], ["Si", 0.7472, 0.2183, 0.4175], ["Si", 0.4602, 0.4469, 0.4232], ["Si", 0.7114, 0.7125, 0.4066], ["Si", 0.1233, 0.3858, 0.3709], ["Si", 0.3869, 0.1252, 0.3689], ["Si", 0.1319, 0.8847, 0.3755], ["Si", 0.3843, 0.61, 0.3771], ["Si", 0.6273, 0.3701, 0.3822], ["Si", 0.8844, 0.1268, 0.3717], ["Si", 0.6257, 0.8794, 0.3734], ["Si", 0.8835, 0.622, 0.3777], ["Si", 0.0004, 0.2564, 0.3308], ["Si", 0.2539, 0.0009, 0.3311], ["Si", 0.0017, 0.7549, 0.3343], ["Si", 0.2547, 0.5049, 0.3312], ["Si", 0.5105, 0.2576, 0.332], ["Si", 0.7547, 0.0005, 0.3318], ["Si", 0.499, 0.7461, 0.3336], ["Si", 0.7489, 0.4972, 0.336], ["Si", 0.125, 0.125, 0.2909], ["Si", 0.375, 0.375, 0.2909], ["Si", 0.125, 0.625, 0.2909], ["Si", 0.375, 0.875, 0.2909], ["Si", 0.625, 0.125, 0.2909], ["Si", 0.875, 0.375, 0.2909], ["Si", 0.625, 0.625, 0.2909], ["Si", 0.875, 0.875, 0.2909], ["Si", 0.0, 0.0, 0.2493], ["Si", 0.25, 0.25, 0.2493], ["Si", 0.0, 0.5, 0.2493], ["Si", 0.25, 0.75, 0.2493], ["Si", 0.5, 0.0, 0.2493], ["Si", 0.75, 0.25, 0.2493], ["Si", 0.5, 0.5, 0.2493], ["Si", 0.75, 0.75, 0.2493], ["Si", 0.125, 0.375, 0.2078], ["Si", 0.375, 0.125, 0.2078], ["Si", 0.125, 0.875, 0.2078], ["Si", 0.375, 0.625, 0.2078], ["Si", 0.625, 0.375, 0.2078], ["Si", 0.875, 0.125, 0.2078], ["Si", 0.625, 0.875, 0.2078], ["Si", 0.875, 0.625, 0.2078], ["Si", 0.0, 0.25, 0.1662], ["Si", 0.25, 0.0, 0.1662], ["Si", 0.0, 0.75, 0.1662], ["Si", 0.25, 0.5, 0.1662], ["Si", 0.5, 0.25, 0.1662], ["Si", 0.75, 0.0, 0.1662], ["Si", 0.5, 0.75, 0.1662], ["Si", 0.75, 0.5, 0.1662], ["Si", 0.125, 0.125, 0.1247], ["Si", 0.375, 0.375, 0.1247], ["Si", 0.125, 0.625, 0.1247], ["Si", 0.375, 0.875, 0.1247], ["Si", 0.625, 0.125, 0.1247], ["Si", 0.875, 0.375, 0.1247], ["Si", 0.625, 0.625, 0.1247], ["Si", 0.875, 0.875, 0.1247], ["Si", 0.9933, 0.0007, 0.0829], ["Si", 0.2521, 0.2479, 0.0818], ["Si", 0.9977, 0.4976, 0.0825], ["Si", 0.2459, 0.7581, 0.0844], ["Si", 0.4943, 0.0003, 0.083], ["Si", 0.7493, 0.2504, 0.082], ["Si", 0.5004, 0.4979, 0.0854], ["Si", 0.7538, 0.7509, 0.0813], ["Si", 0.1175, 0.3661, 0.0417], ["Si", 0.3707, 0.117, 0.0376], ["Si", 0.1123, 0.871, 0.0411], ["Si", 0.3783, 0.6317, 0.0483], ["Si", 0.6113, 0.369, 0.0417], ["Si", 0.8807, 0.1319, 0.0394], ["Si", 0.6199, 0.8775, 0.0418], ["Si", 0.874, 0.6187, 0.0378], ["Si", 0.0176, 0.2409, 0.9882], ["Si", 0.2075, 0.0175, 0.0003], ["Si", 0.0316, 0.7124, 0.9975], ["Si", 0.2398, 0.5166, 0.012], ["Si", 0.5073, 0.2293, 0.9928], ["Si", 0.7275, 0.0243, 0.003], ["Si", 0.5184, 0.7241, 0.0036], ["Si", 0.7177, 0.5132, 0.0008], ["Ta", 0.8027, 0.1974, 0.5986], ["Si", 0.5309, 0.9404, 0.841], ["O", 0.1317, 0.7019, 0.6078], ["O", 0.4551, 0.0311, 0.6697], ["O", 0.9081, 0.8719, 0.887], ["O", 0.5212, 0.6802, 0.7038], ["O", 0.0136, 0.1856, 0.6135], ["O", 0.2036, 0.1328, 0.8834], ["O", 0.1361, 0.6435, 0.4249], ["O", 0.432, 0.2804, 0.8835], ["O", 0.2975, 0.6771, 0.6642], ["O", 0.8793, 0.6527, 0.853], ["O", 0.048, 0.76, 0.7264], ["O", 0.5252, 0.4429, 0.8315], ["O", 0.2546, 0.1298, 0.6532], ["O", 0.038, 0.0534, 0.5325], ["O", 0.3753, 0.2222, 0.9552], ["O", 0.4222, 0.8456, 0.5175], ["Ta", 0.0704, 0.1394, 0.774], ["O", 0.491, 0.4602, 0.4722], ["Ta", 0.1164, 0.4584, 0.5178], ["O", 0.2683, 0.8936, 0.6323], ["Si", 0.166, 0.9814, 0.5339], ["O", 0.0054, 0.1217, 0.8291], ["Si", 0.2667, 0.7492, 0.6231], ["O", 0.312, 0.7876, 0.4508], ["O", 0.8308, 0.2419, 0.459], ["O", 0.762, 0.4439, 0.8186], ["O", 0.1454, 0.6148, 0.9898], ["O", 0.0553, 0.6114, 0.5366], ["Si", 0.3761, 0.6381, 0.703], ["O", 0.9323, 0.2011, 0.7444], ["Si", 0.3083, 0.7709, 0.849], ["O", 0.6738, 0.8507, 0.5327], ["O", 0.8366, 0.7441, 0.7804], ["Ta", 0.9489, 0.1666, 0.4972], ["Si", 0.0603, 0.7321, 0.5655], ["O", 0.1519, 0.7311, 0.8701], ["O", 0.7818, 0.0148, 0.6003], ["Ta", 0.8312, 0.1015, 0.7079], ["O", 0.8862, 0.2325, 0.9587], ["O", 0.2862, 0.4853, 0.5146], ["O", 0.9941, 0.7506, 0.9504], ["Ta", 0.3708, 0.1313, 0.9008], ["O", 0.5605, 0.3285, 0.9541], ["O", 0.615, 0.4581, 0.6985], ["O", 0.6148, 0.6536, 0.8488], ["Si", 0.4903, 0.5678, 0.8563], ["O", 0.6918, 0.3359, 0.8832], ["O", 0.6477, 0.2632, 0.5927], ["Ta", 0.7707, 0.9561, 0.9052], ["O", 0.024, 0.5377, 0.9073], ["O", 0.3782, 0.4898, 0.7016], ["O", 0.9731, 0.0359, 0.4573], ["O", 0.4883, 0.4066, 0.6318], ["Ta", 0.7645, 0.8541, 0.5791], ["O", 0.4446, 0.2675, 0.6962], ["Si", 0.4406, 0.485, 0.5174], ["O", 0.7667, 0.1218, 0.9012], ["O", 0.0653, 0.2887, 0.5043], ["Ta", 0.3709, 0.112, 0.7095], ["O", 0.8752, 0.3624, 0.6048], ["Ta", 0.003, 0.7073, 0.8933], ["O", 0.0803, 0.3567, 0.6562], ["Si", 0.648, 0.3573, 0.8363], ["O", 0.7868, 0.1811, 0.6613], ["O", 0.0764, 0.9742, 0.7648], ["O", 0.4469, 0.777, 0.9631], ["Ta", 0.8761, 0.7706, 0.7276], ["O", 0.4853, 0.533, 0.9045], ["O", 0.0491, 0.3204, 0.8733], ["Ta", 0.7503, 0.6158, 0.8165], ["O", 0.4924, 0.9324, 0.5891], ["O", 0.034, 0.4838, 0.4663], ["O", 0.8373, 0.1828, 0.5419], ["O", 0.5044, 0.6107, 0.5335], ["Si", 0.4833, 0.4027, 0.6816], ["O", 0.6175, 0.9914, 0.8038], ["Si", 0.6392, 0.5955, 0.7169], ["O", 0.6448, 0.1449, 0.9801], ["O", 0.6305, 0.9, 0.8765], ["O", 0.137, 0.8373, 0.5428], ["O", 0.3447, 0.3448, 0.4288], ["O", 0.1865, 0.1836, 0.7252], ["O", 0.4569, 0.0053, 0.9325], ["O", 0.6369, 0.1202, 0.4296], ["O", 0.4262, 0.1918, 0.5991], ["Si", 0.1126, 0.2046, 0.8515], ["O", 0.4393, 0.8346, 0.8272], ["Si", 0.021, 0.3393, 0.6101], ["O", 0.9196, 0.7759, 0.5749], ["O", 0.3393, 0.4619, 0.9781], ["Si", 0.0947, 0.408, 0.9111], ["O", 0.2423, 0.4264, 0.9035], ["O", 0.7648, 0.9398, 0.9619], ["O", 0.3011, 0.696, 0.7412], ["Si", 0.3571, 0.9022, 0.4777], ["O", 0.1103, 0.1191, 0.982], ["O", 0.9955, 0.0605, 0.6837], ["Ta", 0.3718, 0.0275, 0.6118], ["O", 0.8165, 0.9232, 0.7121], ["O", 0.185, 0.2329, 0.808], ["O", 0.65, 0.7516, 0.6028], ["Si", 0.5974, 0.1201, 0.7799], ["Si", 0.5055, 0.3135, 0.5933], ["O", 0.7683, 0.4415, 0.9592], ["O", 0.4558, 0.9849, 0.454], ["Ta", 0.5106, 0.7683, 0.5591], ["Ta", 0.1983, 0.8336, 0.7532], ["O", 0.6195, 0.6226, 0.9871], ["O", 0.2564, 0.0389, 0.5679], ["O", 0.6556, 0.5961, 0.7657], ["O", 0.449, 0.058, 0.855], ["O", 0.4756, 0.38, 0.5505], ["O", 0.1515, 0.1558, 0.4248], ["O", 0.627, 0.2359, 0.8093], ["O", 0.0803, 0.3412, 0.9541], ["O", 0.291, 0.9534, 0.7282], ["O", 0.1006, 0.3996, 0.5741], ["O", 0.2399, 0.9849, 0.4907], ["Ta", 0.1049, 0.1847, 0.6698], ["Ta", 0.7325, 0.2808, 0.9371], ["O", 0.336, 0.8328, 0.8941], ["O", 0.6202, 0.6307, 0.4308], ["O", 0.3736, 0.7154, 0.5905], ["O", 0.2517, 0.935, 0.9603], ["O", 0.7726, 0.656, 0.7008], ["O", 0.2247, 0.8213, 0.8086], ["Ta", 0.3968, 0.4015, 0.9283], ["Si", 0.3746, 0.8814, 0.9385], ["O", 0.4617, 0.1164, 0.7592], ["O", 0.3605, 0.6284, 0.8442], ["O", 0.6943, 0.1248, 0.7422]]}, "definitions": "The barrier for holes is the channel's valence edge less the insulator's, and that for electrons is the insulator's conduction edge less the channel's. By our own rule, the glass's valence edge passes over one filled level for every 20 anions, which in oxides usually puts it 0.2 to 0.7 eV under the highest, and with nitrogen can put it further. Its conduction edge passes over up to as many empty levels that are spread over fewer than ten atoms.", "run_times": ["r²SCAN and HSE06 on the channel's crystal in our DFT code (8 atoms): 26 s on 16 vCPUs (Intel Xeon).", "melt, quench and vibrations of the glass with PET-MAD, 6 runs (104 atoms): 1,718 to 2,191 s each on 4 vCPUs (AMD EPYC).", "r²SCAN relaxation of the glass in our DFT code, 6 runs (104 atoms): 182 to 539 s each on 16 vCPUs (AMD EPYC, Intel Xeon).", "levels of the glass in our DFT code, once with HSE06 and twice with dielectric-dependent PBE0, 6 runs (104 atoms): 229 to 577 s each on 16 vCPUs (AMD EPYC, Intel Xeon).", "melt and quench of the insulator on the channel with PET-MAD, 10 runs (221 atoms): 618 to 1,160 s each on 16 vCPUs (AMD EPYC, Intel Xeon).", "r²SCAN relaxation of the stack in our DFT code, 10 runs (221 atoms): 90 to 298 s each on 16 vCPUs (AMD EPYC, Intel Xeon)."]}